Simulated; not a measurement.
{"formula": "CrN", "space_group": "Fm-3m", "property": "relaxed structure and ground state", "method": {"name": "r²SCAN", "program": "dft", "in_general": "The crystal is relaxed with density functional theory in a plane-wave PAW code, using r²SCAN, a meta-GGA functional, with spin. DFT starts from a learned potential's guess (PET-MAD or PET-OMat) where that lies near the starting structure, and from the starting structure too where the guess goes far. A few collinear magnetic orders are tried wherever a moment survives, and the relaxation keeps the starting symmetry unless such an order lowers it. All this is at 0 K, for perfectly ordered crystals, without zero-point energy, spin–orbit coupling, a Hubbard U or long-range dispersion forces."}, "values": {"volume_Å3_per_atom": 8.88, "density_g_per_cm3": 6.17, "formation_energy_eV_per_atom": -0.862, "cohesive_energy_eV_per_atom": 5.0, "band_gap_eV": 0.28, "least_direct_gap_eV": 0.65, "magnetic_order": "antiferromagnetic", "net_spin_moment_μB_per_formula_unit": 0.0, "largest_atomic_spin_moment_μB": 2.33}, "structure": {"cell": {"a": 4.142}, "sites": [["Cr", "4a", 0, 0, 0], ["N", "4b", 0.5, 0.5, 0.5]], "relaxed_in": "r²SCAN", "starting_structure": "a measured one from the Crystallography Open Database", "before_relaxation": {"space_group": "Fm-3m", "cell": {"a": 4.148}, "sites": [["Cr", "4a", 0, 0, 0], ["N", "4b", 0.5, 0.5, 0.5]]}}, "measured": ["Measured at an unlisted temperature: a = 4.148 Å (Nolze et al., Mineralogical Magazine, 2006; COD 9016422). The relaxed volume is 0.4% smaller."], "notes_on_the_results": {"notes": ["Relaxed CrN: space group Fm-3m, 2 atoms in the primitive cell, 8.88 Å³ per atom, 6.17 g/cm³", "Neighbours: Cr has 6 N at 2.07 Å and 12 Cr at 2.93 Å [CrN₆ octahedron]. N has 6 Cr at 2.07 Å.", "Formation energy: −0.862 eV per atom, from antiferromagnetic bcc Cr (space group Im-3m) and N₂ molecules.", "Cohesive energy: 5.00 eV per atom, from free atoms. The elements' own are Cr 3.49, N 4.79.", "Magnetism: antiferromagnetic, with no net moment. Spins are opposed in half of the Cr–Cr pairs at 2.93 Å and in 2/3 at 4.14 Å. The spins form (110) layers 1.5 Å apart, two up and two down. The pairs that N bridges at over 140° are Cr–N–Cr at 4.14 Å (180°), 2/3 opposed. The moments within atomic spheres, whose radii are about 0.4 of each atom's shortest bond and so grow with it, are Cr ±2.33 μB.", "This is the lowest state found from nine collinear starts. On the structure relaxed from parallel spins, rougher runs with fewer k-points give the states these energies in meV per Cr, by the share of Cr–Cr pairs that are opposed: 2/3 at 2.96 Å and 1/3 at 4.19 Å, −209; half at 2.96 Å and all at 4.19 Å, −202; 7/12 at 2.96 Å and half at 4.19 Å, −198; this order (half at 2.96 Å and 2/3 at 4.19 Å), −190; parallel, 0. With each relaxed and with the full k-points, this state lies 249 meV per Cr below parallel spins. The order that is lowest in the list ends 29 meV per Cr above this one. The list leaves out further states, from −176 up. In the list, the state at 0 is a metal.", "This order strains the crystal by up to 1.7% and shifts atoms by up to 0.08 Å, which is averaged out in the structure above.", "Band gap (r²SCAN): 0.28 eV, indirect. The least direct gap is 0.65 eV. That is in the zone of the magnetic cell, which is 4 times as large as the crystal's primitive cell and folds its bands."]}, "run_times": {"this_calculation": ["r²SCAN single point, 15 runs: from 2 s (2 atoms, 8×8×8 k-mesh, spin-polarised) to 31 s (8 atoms, 864 k-points, spin-polarised) on 4 vCPUs (Intel Xeon), summing to 2.4 min.", "r²SCAN single point, 2 runs (8 atoms, spin-polarised): 7 s (600 k-points) and 8 s (1,024 k-points, light settings) on 16 vCPUs (Intel Xeon).", "r²SCAN relaxation, 5 runs (spin-polarised): from 8 s (4 atoms, 500 k-points, 5 steps) to 56 s (2 atoms, 22×22×22 k-mesh, 4 steps) on 4 vCPUs (Intel Xeon), summing to 2.8 min.", "r²SCAN relaxation, 3 runs (8 atoms, spin-polarised, 7 steps): from 14 s (486 k-points) to 26 s (240 k-points) on 16 vCPUs (Intel Xeon), summing to 55 s.", "r²SCAN single point with band energies (8 atoms, 864 k-points, bands at 301 k-points, spin-polarised): 13 s on 16 vCPUs (Intel Xeon).", "r²SCAN single point with band energies, 2 runs (8 atoms, 864 k-points, spin-polarised): 34 s (bands at 10 k-points) and 42 s (bands at 24 k-points) on 4 vCPUs (Intel Xeon).", "Together these used 48 vCPU-minutes."]}}